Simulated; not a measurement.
{"formula": "MgHgTe2", "space_group": "P-4m2", "property": "relaxed structure and formation energy", "method": {"name": "r²SCAN+rVV10", "program": "dft", "known_error": "On compounds with a large volume per atom in our tests, it missed measured formation enthalpies by 0.06 eV per atom and volumes by 1.7% on average. Its competing phases and elements may have used any of our builds. Put on one zero, their energies agreed within 0.13 meV per atom in nine of ten, but about one magnetic run in fifty ended in another state."}, "notes": ["A learned potential took the relaxation's first steps, and DFT finished it. No distortion of lower symmetry was looked for, except any that an order of spins or orbitals brings, so the crystal may be unstable against one.", "The values with spin–orbit coupling rest on a further run, with no atom moved. All the others leave it out.", "The hull is built from a list of measured and predicted phases of these elements, in the same method. Most of those were relaxed by a learned potential and then loosely by DFT, which in a few left the potential's cell as it was.", "The formation energy is relative to hcp Mg, solid Hg and trigonal Te.", "Without spin–orbit coupling, a narrow gap in r²SCAN+rVV10 of a compound of Sb, Te, Hg or Tl can be too wide as well as too narrow.", "With spin–orbit coupling a gap in r²SCAN+rVV10 is usually too narrow, so it needn't be nearer the real one than the gap without."], "structure": {"cell": {"a": 4.606, "c": 6.416}, "sites": [["Mg", "1a", 0, 0, 0], ["Hg", "1c", 0.5, 0.5, 0.5], ["Te", "2g", 0, 0.5, 0.2432]], "relaxed_in": "r²SCAN+rVV10", "before_relaxation": {"source": "a calculated one from the Open Quantum Materials Database", "space_group": "P-4m2", "cell": {"a": 4.637, "c": 6.529}, "sites": [["Mg", "1a", 0, 0, 0], ["Hg", "1c", 0.5, 0.5, 0.5], ["Te", "2g", 0, 0.5, 0.2414]]}}, "values": {"formation_energy_eV_per_atom": -0.58, "energy_above_hull_meV_per_atom": 15, "cohesive_energy_eV_per_atom": 2.47, "band_gap_eV": 1.01, "gap_is_direct": true, "least_direct_gap_eV": 1.01, "density_g_per_cm3": 5.86, "volume_Å3_per_atom": 34.03, "magnetic_order": "none", "formation_energy_with_spin_orbit_eV_per_atom": -0.584, "band_gap_with_spin_orbit_eV": 0.78, "least_direct_gap_with_spin_orbit_eV": 0.78, "dimensions_of_bonding": 3, "is_polar": false, "nearest_neighbours_Å": {"Mg–Te": 2.78, "Hg–Te": 2.83}, "neighbours": {"Mg": "4 Te at 2.78 Å [MgTe₄ tetrahedron]", "Hg": "4 Te at 2.83 Å [HgTe₄ tetrahedron]", "Te": "2 Mg at 2.78 Å and 2 Hg at 2.83 Å"}, "lowest_mixture_of_other_formulas": [{"formula": "HgTe", "space_group": "F-43m", "share_of_atoms": 0.5, "formation_energy_eV_per_atom": -0.161, "structure_is_from": "the Materials Project"}, {"formula": "MgTe", "space_group": "P6_3mc", "share_of_atoms": 0.5, "formation_energy_eV_per_atom": -1.029, "structure_is_from": "the Materials Project"}], "energy_above_that_mixture_meV_per_atom": 15}, "notes_on_the_results": {"notes": ["Through its 4 Te, Mg shares corners with 4 Mg (Mg–Te–Mg 112°) and 8 Hg. Through its 4 Te, Hg shares corners with 8 Mg and 4 Hg (Hg–Te–Hg 109°).", "Another structure of this formula, one from Alexandria in space group R3m, lies 3 meV per atom below the crystal, which counts as a tie, and has nearly the same volume.", "No moments survive from a start with parallel spins.", "The band gap is direct, at Γ."]}, "run_times": {"relaxation_and_ground_state": ["The learned potential PET-MAD, first guess at the structure, which DFT may not use (4 atoms): 16 s on 4 vCPUs (AMD EPYC).", "r²SCAN+rVV10 single point, 3 runs (4 atoms): from 5 s (75 k-points) to 10 s (64 k-points, spin-polarised) on 4 vCPUs (AMD EPYC), summing to 21 s.", "r²SCAN+rVV10 relaxation (4 atoms, 150 k-points, 5 steps): 10 s on 4 vCPUs (AMD EPYC).", "r²SCAN+rVV10 single point with band energies, 2 runs (4 atoms, 64 k-points): 5 s (bands at 3 k-points) and 9 s (bands at 66 k-points) on 4 vCPUs (AMD EPYC).", "r²SCAN+rVV10+SOC single point with band energies (4 atoms, 75 k-points, bands at 9 k-points): 10 s on 4 vCPUs (AMD EPYC).", "r²SCAN+rVV10+SOC single point with band energies (4 atoms, 75 k-points, with a search for the band edges over many further k-points): 11 s on 16 vCPUs (Intel Xeon).", "Together these used 7.7 vCPU-minutes."]}}